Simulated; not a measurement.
{"formula": "Si", "space_group": "Fd-3m", "property": "sound speeds, the Debye temperature, and rough estimates of the thermal conductivity", "method": {"name": "Christoffel's equation for sound, starting from the crystal as relaxed in optB86b-vdW", "program": "VASP 6.6.1", "run_in": "optB86b-vdW", "by_quantity": ["Debye temperature, longitudinal speed of sound, transverse speed of sound: optB86b-vdW, from the elastic constants"], "in_general": "The elastic constants, from strained cells in the ground state's own method, give the speeds and the Debye temperature. Cahill's model gives the conductivity of a glass, and Slack's formula a rough one for the crystal, with no scattering calculated and the anharmonicity guessed from Poisson's ratio. In our test on 51 measured crystals, with r²SCAN's elastic constants, Slack's was typically off by a factor of 2.6, either way. The ground state's own program gives the stresses. Our own scripts fit the elastic constants to them, and apply the published formulas."}, "structure": {"origin_choice": 2, "cell": {"a": 5.457}, "sites": [["Si", "8a", 0.125, 0.125, 0.125]], "relaxed_in": "optB86b-vdW", "starting_structure": "a measured one from the Crystallography Open Database"}, "values": {"longitudinal_sound_speed_of_a_polycrystal_in_km/s": 8.71, "shear_sound_speed_of_a_polycrystal_in_km/s": 5.22, "Debye_mean_of_the_sound_speeds_in_km/s": 5.75, "highest_sound_speed_in_any_direction_in_km/s": 9.12, "lowest_sound_speed_in_any_direction_in_km/s": 4.55, "acoustic_impedance_of_a_polycrystal_in_MRayl": 20.0, "Debye_temperature_from_the_elastic_constants_in_K": 627, "least_lattice_thermal_conductivity_at_300_K_by_Cahill's_model_in_W/(m_K)": 1.12, "lattice_thermal_conductivity_at_300_K_by_Slack's_formula_in_W/(m_K)": 69.5}, "notes_on_the_results": {"notes": ["Sound, from the elastic constants by VASP's optB86b-vdW: in a polycrystal 8.71 km/s lengthwise and 5.22 in shear, from a bulk modulus of 90.8 GPa, a shear modulus of 62.6 GPa and a density of 2.30 g/cm³. Its acoustic impedance is 20.0 MRayl.", "The three waves' speeds in km/s are 8.19, 5.73 and 5.73 along a. Over all directions they range from 4.55 to 9.12.", "Debye temperature: 627 K, from a mean speed of 5.75 km/s, which is over the single crystal's directions and weights the slowest waves most.", "Cahill's model gives 1.12 W/(m K) at 300 K for the conductivity that its lattice would have as a glass, which is roughly the least that it could have.", "Slack's formula gives 70 W/(m K) at 300 K, for 2 atoms in the primitive cell and a Grüneisen parameter of 1.36, which is only guessed from Poisson's ratio, 0.22. No scattering of phonons was calculated."]}, "run_times": {"this_calculation": ["The learned potential PET-OMat, finite-difference Hessian to precondition DFT's relaxation, 2 runs (2 atoms): 11 to 14 s each on 4 vCPUs (AMD EPYC).", "VASP, optB86b-vdW relaxation in a fixed cell for the elastic constants, 2 runs (2 atoms, 11×11×11 k-mesh, 2 steps): 25 to 35 s each on 16 vCPUs (AMD EPYC).", "Together these used 18 vCPU-minutes."]}}